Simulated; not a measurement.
{"material": "ZrO2 with La on 12.5% of the cation sites and Nb on 12.5% of the cation sites, stress-free", "wanted": "its permittivity, stiffness and piezoelectric constants", "series": ["Fluorite oxides with 4 La on cation sites and 4 Nb on cation sites, in a cell of 32 formula units, stress-free: the host changes", "ZrO2 with 4 X on cation sites and 4 Nb on cation sites, in a cell of 32 formula units, stress-free: the element X changes", "ZrO2 with n La on cation sites and n Nb on cation sites, in a cell of 32 formula units, stress-free: the number n changes"], "method": "Plane-wave PAW DFT in our DFT code, at 0 K, in a neutral periodic cell of 32 formula units, Zr24La4Nb4O64, with a smooth cutoff centred at 570 eV (510 in HSE06). Structures were searched with the learned potential PET-MAD, and relaxed on the forces of r²SCAN+rVV10. The cations are in one fixed quasi-random arrangement. The search for the tetragonal phase leans against forms in which Hf and Zr lose their eighth bond, so such a form can lie lower. The cell's edges are relaxed and its angles held, but for the monoclinic one. Values in r²SCAN, PBEsol, LDA and HSE06 are each relaxed again in that functional, on its own lattice. Gaps are between the last filled and the first empty level on four k-points that include Γ, after a search for lower electronic states. Optical permittivities and Born charges are by perturbation theory, on k-points that our DFT code refines. The ions' harmonic response, the stiffness and the Berry phases are by finite differences on the k-point (¼, ¼, ¼), and in HSE06 on those four points.", "definitions": "Permittivities are relative and at fixed strain, stiffnesses are at fixed field, and piezoelectric constants are the proper ones. All are those of one domain, with no part from moving walls, hopping defects or a change of phase. Axes 1, 2 and 3 are x, y and z, which lie along or near each cell's a, b and c. In the polar phase a is the long axis, and c points along the polarisation as counted from the fluorite structure. The tetragonal phase has a cell like the fluorite's, and its fourfold axis is that of its largest shift, which is usually a. d33f is along c, with the plane across it clamped. A mean is a third of the trace. The effective polar frequency is that at which one vibration with all the Born charges' strength would give the ions' part of the permittivity. The shifts are means along axis 3, for a field or a strain along it, and linearity is tested only there. Coordinations are Hoppe's effective ones.", "known_errors": ["Mean errors of r²SCAN+rVV10 against measurements at room temperature, with marks that were set beforehand: monoclinic and polar fluorites' static permittivity, 17% on 4 values (mark 25%); bulk yttria-stabilised zirconia's static permittivity, 21% on 4 values (mark 20%) and 44% on 1 change with doping, which misses; doped tetragonal and cubic films' static permittivity, 41% on 6 values (mark 25%), which misses; yttria-stabilised zirconia's optical permittivity, 9% on 1 value (mark 10%).", "For HfO2 and its alloys alone, the sizes were off by these amounts: static permittivity −31 to +145% (8 values).", "For ZrO2 and its alloys alone, the sizes were off by these amounts: static permittivity −11 to +27% (6 values); optical permittivity +9% (1 value).", "Laboratories differ by up to about half on these permittivities. Stiffnesses, piezoelectric constants, strained films and uncompensated vacancies weren't checked against measurements.", "Against denser k-meshes, in one or two doped cells, the semilocal permittivities, stiffnesses and e33 moved by 0.2% at most, and the shears' e by under 2%, but the one k-point splits tetragonal HfO2's two equal principal values by up to 6%.", "In 16 polar cells VASP, along our DFT code's patterns of shifts, differed on average by 2.9% in the ions' part of ε33, 3.7% in e33 and 0.6% in C33.", "In 3 doped hafnias, the standard deviation between two or three quasi-random arrangements was 0 to 2% in the monoclinic phase's mean static permittivity, 1 to 5% in the polar one's, 18 to 39% in the tetragonal one's and 7 to 43% in e33.", "In 5 doped zirconias, the standard deviation between two or three quasi-random arrangements was 0 to 1% in the monoclinic phase's mean static permittivity, 1 to 10% in the polar one's, 2 to 7% in the tetragonal one's and 3 to 32% in e33."], "doubts": ["Some of these results are doubtful; see the notes after them."], "phases": {"polar orthorhombic (Pca2₁)": {"mean_static_permittivity": {"r²SCAN+rVV10": 61.0, "PBEsol": 45.1, "LDA": 34.5}, "static_permittivity_11_22_33": {"r²SCAN+rVV10": [25.7, 41.8, 115.5], "PBEsol": [25.6, 41.4, 68.2], "LDA": [24.4, 33.5, 45.5]}, "mean_optical_permittivity": {"r²SCAN+rVV10": 5.08, "PBEsol": 5.55, "LDA": 5.64}, "e33_C_per_m2": {"PBEsol": -2.93, "LDA": -1.84}, "e31_C_per_m2": {"PBEsol": -2.36, "LDA": -2.04}, "e32_C_per_m2": {"PBEsol": -2.37, "LDA": -1.92}, "e15_C_per_m2": {"PBEsol": -0.45, "LDA": -0.19}, "e24_C_per_m2": {"PBEsol": 0.73, "LDA": 1.2}, "d33_pm_per_V": {"PBEsol": -99.4, "LDA": -3.1}, "d31_pm_per_V": {"PBEsol": -10.7, "LDA": -5.0}, "d32_pm_per_V": {"PBEsol": -2.9, "LDA": -2.7}, "d15_pm_per_V": {"PBEsol": -157.2, "LDA": -3.2}, "d24_pm_per_V": {"PBEsol": -21.0, "LDA": 19.4}, "d33f_pm_per_V": {"PBEsol": -59.61, "LDA": -5.28}, "C11_C22_C33_GPa": {"PBEsol": [184, 319, 300], "LDA": [278, 359, 347]}, "C23_C13_C12_GPa": {"PBEsol": [112, 54, 75], "LDA": [131, 93, 118]}, "C44_C55_C66_GPa": {"PBEsol": [47, 10, 56], "LDA": [65, 55, 92]}, "Hill_bulk_and_shear_moduli_GPa": {"PBEsol": [120, 38], "LDA": [182, 81]}, "gap_eV": {"r²SCAN+rVV10": 3.65, "PBEsol": 3.23, "LDA": 2.99}, "lattice_constants_A": {"r²SCAN+rVV10": [5.363, 5.127, 5.174], "PBEsol": [5.344, 5.114, 5.16], "LDA": [5.25, 5.075, 5.108]}, "no_value": {"r²SCAN+rVV10": "It's unstable against some strain, so nothing that rests on its stiffness is given.", "r²SCAN": "It distorted past our own limits for counting it as that phase, or changed its variant. It ended 0.34 Å rms from the pure polar phase, with 3 atoms over 0.7 Å from its sites, and 48% of the way to the tetragonal phase.", "HSE06": "It relaxed to a structure nearer to the tetragonal phase. It ended 0.37 Å rms from the pure tetragonal phase, with 2 atoms over 0.7 Å from its sites, and 49% of the way to the polar phase."}, "what_explains_them_in_r²SCAN+rVV10": {"volume_per_cation_site_A3": 35.57, "density_g_per_cm3": 6.041, "by_element": {"La": {"coordination": 7.2, "bond_A": 2.401, "bader_charge_e": 2.16, "mean_born_charge_e": 4.32, "shift_against_O_pm_per_MV_per_cm": 8.12}, "Zr": {"coordination": 6.3, "bond_A": 2.14, "bader_charge_e": 2.69, "mean_born_charge_e": 5.44, "shift_against_O_pm_per_MV_per_cm": 12.27}, "Nb": {"coordination": 5.3, "bond_A": 1.972, "bader_charge_e": 2.86, "mean_born_charge_e": 6.24, "shift_against_O_pm_per_MV_per_cm": 9.21}, "O": {"coordination": 2.9, "bond_A": 2.123, "bader_charge_e": -1.32, "mean_born_charge_e": -2.7}}, "largest_shear_stress_that_the_held_shape_leaves_GPa": 1.0, "anions'_mean_polar_shift_A": 0.162, "effective_polar_frequency_per_cm": 181, "ions'_part_of_the_permittivity_33": {"linear": 110.3, "between fields of ±1 MV/cm": 230.5}}}, "tetragonal (P4₂/nmc)": {"mean_static_permittivity": {"r²SCAN+rVV10": 36.2, "r²SCAN": 38.0, "PBEsol": 38.9, "LDA": 35.4, "HSE06": 37.8}, "static_permittivity's_principal_values": {"r²SCAN+rVV10": [24.4, 41.4, 42.9], "r²SCAN": [24.2, 44.0, 45.9], "PBEsol": [26.6, 44.0, 46.1], "LDA": [26.5, 39.3, 40.4], "HSE06": [24.5, 41.8, 47.1]}, "mean_optical_permittivity": {"r²SCAN+rVV10": 5.12, "r²SCAN": 5.09, "PBEsol": 5.61, "LDA": 5.63, "HSE06": 4.73}, "Hill_bulk_and_shear_moduli_GPa": {"r²SCAN+rVV10": [188, 55]}, "gap_eV": {"r²SCAN+rVV10": 3.67, "r²SCAN": 3.7, "PBEsol": 3.25, "LDA": 3.22, "HSE06": 4.92}, "lattice_constants_A": {"r²SCAN+rVV10": [5.173, 5.243, 5.161], "r²SCAN": [5.183, 5.268, 5.173], "PBEsol": [5.159, 5.218, 5.147], "LDA": [5.12, 5.16, 5.107], "HSE06": [5.166, 5.25, 5.156]}, "share_of_Hf_and_Zr_with_eight_bonds_of_those_that_vacancies_allow": {"r²SCAN+rVV10": 0.79, "r²SCAN": 0.71, "PBEsol": 0.79, "LDA": 0.88, "HSE06": 0.71}, "what_explains_them_in_r²SCAN+rVV10": {"volume_per_cation_site_A3": 34.99, "density_g_per_cm3": 6.14, "by_element": {"La": {"coordination": 7.9, "bond_A": 2.428, "bader_charge_e": 2.16, "mean_born_charge_e": 4.31, "shift_against_O_pm_per_MV_per_cm": 1.26}, "Zr": {"coordination": 6.6, "bond_A": 2.157, "bader_charge_e": 2.69, "mean_born_charge_e": 5.47, "shift_against_O_pm_per_MV_per_cm": 1.59}, "Nb": {"coordination": 4.4, "bond_A": 1.918, "bader_charge_e": 2.82, "mean_born_charge_e": 5.98, "shift_against_O_pm_per_MV_per_cm": 1.55}, "O": {"coordination": 2.9, "bond_A": 2.13, "bader_charge_e": -1.32, "mean_born_charge_e": -2.7}}, "largest_shear_stress_that_the_held_shape_leaves_GPa": 0.5, "anions'_mean_tetragonal_shift_along_a_b_c_A": [0.13, 0.25, 0.1], "effective_polar_frequency_per_cm": 242, "ions'_part_of_the_permittivity_33": {"linear": 37.6, "between fields of ±1 MV/cm": 37.8}}}, "monoclinic (P2₁/c)": {"mean_static_permittivity": {"r²SCAN+rVV10": 23.7, "r²SCAN": 26.9, "PBEsol": 24.3, "LDA": 22.7, "HSE06": 26.7}, "static_permittivity's_principal_values": {"r²SCAN+rVV10": [18.4, 25.1, 27.5], "r²SCAN": [19.0, 25.4, 36.5], "PBEsol": [19.0, 25.5, 28.4], "LDA": [17.9, 23.8, 26.5], "HSE06": [18.5, 24.3, 37.3]}, "mean_optical_permittivity": {"r²SCAN+rVV10": 5.09, "r²SCAN": 4.94, "PBEsol": 5.49, "LDA": 5.53, "HSE06": 4.58}, "Hill_bulk_and_shear_moduli_GPa": {"r²SCAN+rVV10": [125, 78]}, "gap_eV": {"r²SCAN+rVV10": 3.13, "r²SCAN": 3.39, "PBEsol": 2.76, "LDA": 2.7, "HSE06": 4.53}, "lattice_constants_A": {"r²SCAN+rVV10": [5.287, 5.169, 5.301], "r²SCAN": [5.443, 5.214, 5.236], "PBEsol": [5.326, 5.176, 5.276], "LDA": [5.238, 5.127, 5.248], "HSE06": [5.426, 5.207, 5.226]}, "what_explains_them_in_r²SCAN+rVV10": {"angles_deg": [90.0, 90.0, 98.3], "volume_per_cation_site_A3": 35.84, "density_g_per_cm3": 5.995, "by_element": {"La": {"coordination": 6.6, "bond_A": 2.358, "bader_charge_e": 2.13, "mean_born_charge_e": 4.32, "shift_against_O_pm_per_MV_per_cm": 0.66}, "Zr": {"coordination": 6.7, "bond_A": 2.149, "bader_charge_e": 2.68, "mean_born_charge_e": 5.37, "shift_against_O_pm_per_MV_per_cm": 0.71}, "Nb": {"coordination": 6.3, "bond_A": 2.042, "bader_charge_e": 2.86, "mean_born_charge_e": 6.34, "shift_against_O_pm_per_MV_per_cm": 0.71}, "O": {"coordination": 3.2, "bond_A": 2.143, "bader_charge_e": -1.32, "mean_born_charge_e": -2.68}}, "largest_shear_stress_that_the_held_shape_leaves_GPa": 1.0, "effective_polar_frequency_per_cm": 313, "ions'_part_of_the_permittivity_33": {"linear": 19.9, "between fields of ±1 MV/cm": 19.9}}}}, "changes": {"from": "ZrO2, stress-free", "the polar phase's mean static permittivity": {"r²SCAN+rVV10": 36.0, "PBEsol": 18.7, "LDA": 10.0, "methods_agree_on_the_sign": "yes"}, "the polar phase's e33, in C/m²": {"PBEsol": -1.37, "LDA": -0.06, "methods_agree_on_the_sign": "yes"}, "the polar phase's d33 with its plane clamped, in pm/V": {"PBEsol": -55.32, "LDA": -0.52, "methods_agree_on_the_sign": "yes"}, "the tetragonal phase's mean static permittivity": {"r²SCAN+rVV10": -12.5, "r²SCAN": -18.8, "PBEsol": -12.6, "LDA": -4.8, "HSE06": -14.5, "methods_agree_on_the_sign": "yes"}, "the monoclinic phase's mean static permittivity": {"r²SCAN+rVV10": 3.9, "r²SCAN": 6.8, "PBEsol": 3.7, "LDA": 3.2, "HSE06": 7.5, "methods_agree_on_the_sign": "yes"}}, "r²SCAN+rVV10_structure_of_the_polar_phase": {"cell_A": [[10.726, 0.0, 0.0], [0.0, 10.254, 0.0], [0.0, 0.0, 10.348]], "fractional_positions": {"La": "0.0013 0.9943 0.9986; 0.5051 0.7577 0.7419; 0.4977 0.4975 0.4849; 0.2485 0.2462 0.0132", "Zr": "0.9917 0.0050 0.5038; 0.0050 0.7485 0.7433; 0.0114 0.7530 0.2482; 0.9847 0.4977 0.9999; 0.9723 0.5035 0.5033; 0.0035 0.2582 0.7616; 0.0106 0.2637 0.2677; 0.7624 0.9895 0.7535; 0.7664 0.9898 0.2515; 0.7390 0.7590 0.0041; 0.7372 0.7675 0.4970; 0.7613 0.4896 0.2358; 0.7373 0.2362 0.9810; 0.7431 0.2498 0.4998; 0.4806 0.9766 0.0021; 0.4895 0.0034 0.4961; 0.5204 0.7603 0.2478; 0.4959 0.4866 0.0035; 0.4965 0.2474 0.7460; 0.2558 0.9986 0.7503; 0.2413 0.0032 0.2587; 0.2431 0.7411 0.9970; 0.2345 0.7723 0.5006; 0.2303 0.2687 0.5232", "Nb": "0.7607 0.4888 0.7516; 0.5303 0.2375 0.2366; 0.2788 0.5014 0.7519; 0.2648 0.5057 0.2514", "O": "0.8592 0.8480 0.8666; 0.8907 0.8673 0.6243; 0.8623 0.8680 0.3756; 0.8795 0.8460 0.1316; 0.9267 0.5852 0.8203; 0.8144 0.6054 0.5939; 0.9254 0.5997 0.3328; 0.8254 0.5954 0.0745; 0.8405 0.3730 0.8760; 0.8931 0.3677 0.6319; 0.8445 0.3724 0.3793; 0.9049 0.3661 0.1333; 0.8883 0.1235 0.8471; 0.8283 0.1044 0.5919; 0.9172 0.1107 0.3519; 0.8223 0.1062 0.0991; 0.6229 0.8929 0.8832; 0.6423 0.9161 0.6158; 0.6105 0.8970 0.3715; 0.6386 0.8875 0.1275; 0.6853 0.6305 0.8335; 0.5738 0.6896 0.5469; 0.6804 0.6501 0.3244; 0.5831 0.6415 0.0819; 0.5981 0.3867 0.8600; 0.6594 0.3941 0.6235; 0.6074 0.3725 0.3397; 0.6561 0.3772 0.1033; 0.6546 0.1449 0.8251; 0.5711 0.1682 0.5725; 0.6758 0.1451 0.3330; 0.5787 0.1425 0.0845; 0.3500 0.8741 0.8752; 0.3752 0.8846 0.6069; 0.3579 0.8738 0.3640; 0.4020 0.8199 0.1016; 0.4091 0.6014 0.8605; 0.3224 0.6230 0.6133; 0.4180 0.6081 0.3047; 0.3153 0.5679 0.0802; 0.3586 0.3706 0.8652; 0.3842 0.3716 0.6294; 0.3200 0.3854 0.3804; 0.4168 0.3559 0.1443; 0.4093 0.1102 0.8588; 0.3359 0.1253 0.6157; 0.4294 0.1314 0.3442; 0.3479 0.0701 0.1143; 0.1174 0.8488 0.8656; 0.1365 0.8968 0.6211; 0.1032 0.8797 0.3773; 0.1562 0.8678 0.1333; 0.1666 0.6101 0.8414; 0.0722 0.6581 0.5750; 0.1772 0.6404 0.3371; 0.0749 0.6486 0.0841; 0.0822 0.3585 0.9075; 0.1479 0.3956 0.6642; 0.0825 0.3690 0.4186; 0.1448 0.3950 0.1685; 0.1436 0.1181 0.8508; 0.0751 0.1544 0.6090; 0.1713 0.1313 0.3875; 0.1016 0.1308 0.1513"}}, "notes_on_the_results": {"doubts": ["In r²SCAN+rVV10 and PBEsol the polar cell lies 40 to 43% of the way from the pure phase to the tetragonal phase, so its piezoelectric constants can be far from an undistorted one's.", "In r²SCAN+rVV10 the polar cell would deform if it were wholly free, so its permittivity is only that of a held cell.", "The polar phase's softest strain has a modulus of 4 GPa in PBEsol and 51 GPa in LDA, so the constants d that involve it are uncertain.", "The polar phase's ions don't respond linearly to fields of ±1 MV/cm in r²SCAN+rVV10, so its linear values may hold only for much smaller ones.", "The methods disagree widely on the polar phase's mean static permittivity: from 34.5 to 61.0.", "In r²SCAN+rVV10, r²SCAN, PBEsol and HSE06 the tetragonal cell has distorted with the cell's own period, and only 71 to 79% of the Hf and Zr that could have eight bonds keep them. That can halve its permittivity.", "In r²SCAN the monoclinic cell lies 26% of the way from the pure phase to the tetragonal phase, so its permittivity can be far from an undistorted one's."]}, "run_times": ["one phase's search with PET-MAD, and its r²SCAN+rVV10 relaxations in our DFT code, 6 runs (96 atoms): 398 to 722 s each on 8 vCPUs (AMD EPYC).", "r²SCAN+rVV10 relaxations and responses to fields and strains, for 3 phases, in our DFT code (96 atoms): 6,013 s on 16 vCPUs (Intel Xeon).", "the phases relaxed again in r²SCAN, in our DFT code, with steps from PET-MAD (96 atoms): 359 s on 8 vCPUs (AMD EPYC).", "r²SCAN relaxations and responses to fields and strains, for 2 phases, in our DFT code (96 atoms): 971 s on 16 vCPUs (AMD EPYC).", "the phases relaxed again in PBEsol, in our DFT code, with steps from PET-MAD (96 atoms): 208 s on 8 vCPUs (AMD EPYC).", "PBEsol relaxations and responses to fields and strains, for 3 phases, in our DFT code (96 atoms): 1,395 s on 16 vCPUs (AMD EPYC).", "the phases relaxed again in LDA, in our DFT code, with steps from PET-MAD (96 atoms): 252 s on 8 vCPUs (AMD EPYC).", "LDA relaxations and responses to fields and strains, for 3 phases, in our DFT code (96 atoms): 1,015 s on 16 vCPUs (AMD EPYC).", "HSE06 relaxations and responses to fields and strains, for 3 phases, in our DFT code (96 atoms): 467 s on one H200."]}